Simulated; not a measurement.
{"formula": "CuFeSe2", "space_group": "P-42m", "property": "magnetic ordering temperature, exchange couplings and magnons", "method": {"name": "r²SCAN linear response, with a classical Monte Carlo", "program": "The DFT code and UppASD 6.0.2", "known_error": "On insulators it came within a fifth of the measured ordering temperature for 10 of 16 in our first test, but within a quarter for only 3 of 11 in a second, where it gave 0.5 to 5 times the measured one."}, "notes": ["The spins are turned slightly, with all the electrons free to relax, and the energy is mapped on E = −Σ J e·e over pairs of unit vectors, so a positive J favours parallel spins.", "The magnons are from linear spin-wave theory without anisotropy.", "The response is on a k-mesh of 72 points, with 172 empty bands and a smearing of 0.05 eV.", "The Curie–Weiss temperature is much rougher than an ordering temperature, and can have the wrong sign where couplings compete.", "A coupling's neighbours are the number of such pairs that an atom of its first site has, on average.", "With the same couplings, quantum spins S would have mean-field and Curie–Weiss temperatures (S + 1)/S times as large as these classical ones.", "For Cr, Mn, Fe and Ni, r²SCAN's couplings are about 1.1 to 1.7 times too strong (judging by Alaei et al., arXiv:2504.15764). Classical spins order too low, which partly hides that in the temperature.", "The remaining notes are on the crystal's structure and ground state.", "A real form can lie above another if it is made at high pressure or temperature. DFT can also misrank two forms, as r²SCAN puts rutile above anatase, and hcp Co above bcc.", "r²SCAN's large moments can open a gap in a chalcogenide or pnictide of Fe, Co or Ni that is really a metal, as FeSe is, though a real gap may also be over twice as wide.", "r²SCAN can choose the wrong magnetic order, or give one to a crystal that really has none."], "caution": "Some of these results are doubtful; see the notes after them.", "structure": {"cell": {"a": 5.53, "c": 5.45}, "sites": [["Cu", "1a", 0, 0, 0], ["Cu", "1c", 0, 0, 0.5], ["Fe", "2e", 0.5, 0, 0], ["Se", "4n", 0.2599, 0.2599, 0.2549]], "relaxed_in": "r²SCAN", "starting_structure": "a measured one from the Crystallography Open Database"}, "values": {"neel_temperature_K": 796, "mean_field_temperature_K": 1230, "curie_weiss_temperature_K": -1080, "model_keeps_the_order": true, "magnon_bandwidth_meV": 162, "fastest_magnon_speed_km_per_s": 67, "slowest_magnon_speed_km_per_s": 34, "mean_spins_with_what_they_induce_μB": {"Fe": 4.14}, "chief_couplings": [{"pair": "Fe–Fe", "distance_Å": 3.91, "neighbours": 4, "spins": "opposed", "J_meV": -69.6}, {"pair": "Fe–Fe", "distance_Å": 5.53, "neighbours": 2, "spins": "parallel", "J_meV": 7.5}, {"pair": "Fe–Fe", "distance_Å": 5.53, "neighbours": 2, "spins": "parallel", "J_meV": 0.5}, {"pair": "Fe–Fe", "distance_Å": 7.76, "neighbours": 4, "spins": "opposed", "J_meV": -3.9}, {"pair": "Fe–Fe", "distance_Å": 7.76, "neighbours": 4, "spins": "opposed", "J_meV": -0.9}]}, "ground_state": {"method": "r²SCAN", "program": "dft", "energy_above_hull_meV_per_atom": 25, "magnetic_order": "antiferromagnetic"}, "notes_on_the_results": {"notes": ["In this calculation it is an insulator. That is judged on a k-mesh, between whose points so narrow a gap may close.", "All of one atom's couplings add up to: Fe +318 meV. In such a sum each counts as positive where it favours this order. The model fades them out between 7 and 14 Å, and each sum is of the faded ones, though the chief couplings are given whole. In the model, parallel spins lie 299 meV per spin above this order, with the structure held.", "In the model this order is stable against every small turn, so no spiral, canting or other order lies lower.", "The remaining notes are on the crystal's structure and ground state.", "The crystal's relaxation began in space group P-42c with 16 atoms in the primitive cell, and ended within 0.03 Å of the higher symmetry of space group P-42m.", "The crystal lies 25 meV per atom above another structure of this formula, one from our own calculations in space group P-42m too but with its atoms arranged differently."]}, "run_times": {"this_property": ["r²SCAN single point (16 atoms, 75 k-points, spin-polarised, light settings): 30 s on 4 vCPUs (AMD EPYC).", "r²SCAN single point with exchange couplings (16 atoms, 72 k-points, spin-polarised): 7.2 min on 16 vCPUs (AMD EPYC).", "UppASD, classical Heisenberg Monte Carlo temperature scan with the model's ground state and spin waves (4 spins and 304 couplings per cell, supercells of some thousands of spins): 34 s on 16 vCPUs (AMD EPYC).", "Together these used 2.1 vCPU-hours."]}}